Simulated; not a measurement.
{"property": "how strain changes a point defect's energies", "host": "rock-salt TiC", "formula": "TiC", "defect": "Au on a site of Ti", "symbol": "Au_Ti", "method": "Plane-wave PAW DFT, in a supercell of 128 sites with 6×6×6 k-points, Methfessel–Paxton smearing of 0.2 eV and the defect's own symmetry, at 0 K and without vibrations, dispersion or spin–orbit coupling. It started on that site and was rattled and relaxed, and no other site was searched. PBEsol relaxed the atoms to 0.005 eV/Å without strain, and to 0.01 at each strain of the series. r²SCAN and RPBE each moved the atoms again, without strain. Each method has its own lattice and elastic constants, and its cutoff's middle is 390 eV in PBEsol, 450 eV in r²SCAN and 390 eV in RPBE. Each relaxed cell was searched for lower electronic states of that symmetry. A strained one starts from the unstrained structure and magnetic order, so another form may come lower under strain. Dipoles come from the stress less the perfect supercell's, averaged over the defect's own symmetry.", "known_error": "On about 4×4×4 k-points the main method (PBEsol, or RPBE in Fe, Co and Ni) missed 63 measured volumes of solutes and vacancies in elemental metals by just over 25% of their mean size on average, with every clear sign right, which narrowly fails a mark that was set beforehand. It was worst in iron and for both vacancies that were checked, whose contractions came out about twice the measured ones. No compound was checked. The series' departures from straight lines depend on the k-mesh, and are unsure.", "definitions": "Strain and stress are positive in tension. The conventional cell's a lies along x and its b in the plane of x and y, and tensors are listed as xx, yy, zz, yz, xz and xy. The elastic dipole is minus the formation energy's slope in the strain, with the atoms' chemical potentials fixed. The relaxation volume is that energy's slope in the pressure, where 1 Å³ is 6.24 meV/GPa. It's the crystal's change of volume at a fixed number of sites. An atom's listed neighbours are only its nearest, and may leave out bonds that are over about a tenth longer. Under biaxial strain the crystal is a film on the named plane with a free face, and under uniaxial stress a bar along the named direction with free sides, both by linear elasticity.", "notes": [], "host_crystal": {"space_group": "Fm-3m", "a_b_c_Å": {"PBEsol": [4.293, 4.293, 4.293], "r²SCAN": [4.327, 4.327, 4.327], "RPBE": [4.359, 4.359, 4.359]}, "volume_per_atom_Å3": {"PBEsol": 9.89, "r²SCAN": 10.13, "RPBE": 10.36}, "bulk_modulus_GPa": {"PBEsol": 268, "r²SCAN": 263, "RPBE": 238}, "elastic_constants_in_PBEsol_GPa": {"C11": 556, "C12": 124, "C44": 173}}, "structure_in_PBEsol": {"point_group_within_0.04_Å": "m-3m", "in_words": "One Au has 6 C at 2.19 Å, and lies on a site of Ti, which in the perfect crystal has 6 neighbours at a mean 2.15 Å.", "nearest_atoms_Å": ["Au 0.00 0.00 0.00", "C 2.19 0.00 0.00", "C 0.00 0.00 -2.19", "C 0.00 0.00 2.19", "C 0.00 -2.19 0.00", "C 0.00 2.19 0.00", "C -2.19 0.00 0.00"]}, "Bader_charges_and_volumes_in_PBEsol": "Au +0.39 e and 14.1 Å³; the perfect host's C -1.66 e and 11.8 Å³; the perfect host's Ti +1.66 e and 8.0 Å³", "elastic_dipole_eV": {"PBEsol": [5.5, 5.5, 5.5, 0.0, 0.0, 0.0], "r²SCAN": [5.3, 5.3, 5.3, 0.0, 0.0, 0.0], "RPBE": [5.5, 5.5, 5.5, 0.0, 0.0, 0.0]}, "relaxation_volume_Å3": {"PBEsol": 3.3, "r²SCAN": 3.2, "RPBE": 3.7}, "slopes_of_the_formation_energy": {"meV_per_%_of_biaxial_strain": {"(0 0 1)": {"PBEsol": -86, "r²SCAN": -80, "RPBE": -83}}, "meV_per_%_of_strain_under_uniaxial_stress": {"[1 0 0]": {"PBEsol": -35, "r²SCAN": -32, "RPBE": -33}}}, "agreement_of_the_methods": "Each of the defect's volumes and slopes has 3 methods. Of the 3 that aren't close to zero, they agree on every sign, and their range is a median 9% of the largest size.", "series_in_PBEsol": {"hydrostatic_pressure": {"volume_change_%": [-1.5, 0.0, 1.5], "pressure_GPa": [4.15, 0.0, -3.89], "defect": {"change_in_formation_energy_meV": [84, 0, -82], "mean_distance_from_Au_to_its_6_nearest_C_Å": [2.181, 2.192, 2.203]}}, "biaxial_strain_on_(0 0 1)": {"strain_%": [-2.0, -1.0, 0.0, 1.0, 2.0], "stress_GPa": [-14.02, -6.61, 0.0, 5.9, 11.16], "volume_change_per_unit_strain": 1.55, "defect": {"change_in_formation_energy_meV": [194, 91, 0, -81, -155], "mean_distance_from_Au_to_its_6_nearest_C_Å": [2.17, 2.181, 2.192, 2.203, 2.215]}}, "uniaxial_stress_along_[1 0 0]": {"strain_%": [-1.0, 0.0, 1.0], "stress_GPa": [-5.38, 0.0, 4.84], "volume_change_per_unit_strain": 0.64, "defect": {"change_in_formation_energy_meV": [38, 0, -33], "mean_distance_from_Au_to_its_6_nearest_C_Å": [2.188, 2.192, 2.197]}}}, "run_times": ["PBEsol relaxation, in the DFT code (128 atoms): 24 s on 32 vCPUs (AMD EPYC).", "PBEsol relaxation and search for lower states of the perfect supercell, in the DFT code (128 atoms): 54 s on 32 vCPUs (AMD EPYC).", "PBEsol relaxation and search for lower states, in the DFT code (128 atoms): 454 s on 32 vCPUs (AMD EPYC).", "PBEsol relaxations and searches for lower states under strain of the perfect supercell, in the DFT code, 3 runs (128 atoms): 163 to 793 s each on 32 vCPUs (AMD EPYC).", "PBEsol relaxations and searches for lower states under strain, in the DFT code, 3 runs (128 atoms): 768 to 2,237 s each on 32 vCPUs (AMD EPYC, Intel Xeon).", "r²SCAN relaxation and search for lower states of the perfect supercell, in the DFT code (128 atoms): 128 s on 32 vCPUs (AMD EPYC).", "r²SCAN relaxation and search for lower states, in the DFT code (128 atoms): 626 s on 32 vCPUs (Intel Xeon).", "RPBE relaxation and search for lower states of the perfect supercell, in the DFT code (128 atoms): 79 s on 32 vCPUs (AMD EPYC).", "RPBE relaxation and search for lower states, in the DFT code (128 atoms): 177 s on 32 vCPUs (AMD EPYC)."]}